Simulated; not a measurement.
{"formula": "HfRhPt6", "space_group": "P4/mmm", "property": "orbital make-up of the electronic states", "method": {"name": "r²SCAN, with Löwdin's projections of the states", "program": "our DFT code", "known_error": "In our tests on 61 crystals, our DFT code and VASP agreed within 0.05 eV on a centre and 1 point on a share nine times in ten, but another choice of orbitals often changes a share by 10 to 60% of itself, and typically moves a centre by 0.1 eV, or by 0.3 for an early metal's d and 0.7 for a metal's p."}, "notes": ["Our DFT code projects the states on free atoms' orbitals, made orthogonal by Löwdin's method, and our own script averages over energy, so counts and shares are approximate.", "A shell's centre is the mean energy of the middle 80% of its filled states, over all its element's atoms, and its marks are the means around their 10% and 90% points. Its count includes its share of the bonds, so a formally empty shell has one too.", "Energies are from the Fermi level, and states are counted down to −12 eV, or −17 for Hf 5d. A shell may have gaps between its marks, so its centre is a mean and needn't be a level. Weight in a distant band can pull a mark far out, and the centre too.", "Densities of states are of both spins, and are converged to about 5%, except beside narrow peaks and in dips. Those at the Fermi level are averaged over about 0.1 eV, so beside a steep edge they take in its tail.", "The rest of the states lies in shells that aren't named, such as most elements' outer s, or in no orbital, as between the atoms. Most metals' empty p shells aren't projected on, so their neighbours' counts and shares take in part of that weight.", "These states are calculated without spin–orbit coupling, which would split Hf 5d and Pt 5d.", "The remaining notes are on the crystal's structure and ground state.", "The magnetic orders were compared without spin–orbit coupling, which is strong on Rh, and can change which is lowest.", "r²SCAN can give a metal moments that are too large, or that the real one lacks, and can choose the wrong order."], "values": {"filled_shells": {"Hf 5d": {"electrons_per_atom": 2.9, "centre_eV": -3.89, "lower_mark_eV": -6.5, "upper_mark_eV": -1.0}, "Rh 4d": {"electrons_per_atom": 8.2, "centre_eV": -2.39, "lower_mark_eV": -5.5, "upper_mark_eV": -0.4}, "Pt 5d": {"electrons_per_atom": 8.9, "centre_eV": -3.58, "lower_mark_eV": -6.0, "upper_mark_eV": -1.0}}, "states_at_the_fermi_level_per_eV_per_atom": 0.86, "mean_states_per_eV_per_atom_in_ranges_from_the_fermi_level": {"−1.5 to 0 eV": 1.02, "−0.3 to 0 eV": 1.0, "0 to 0.3 eV": 0.92, "0 to 1.5 eV": 0.43}, "shares_at_the_fermi_level_percent": {"Pt 5d": 67, "Rh 4d": 25, "Hf 5d": 2, "the rest": 6}, "states_at_the_fermi_level_per_eV_per_atom_of_its_element": {"Hf 5d": 0.16, "Rh 4d": 1.7, "Pt 5d": 0.77}}, "structure": {"cell": {"a": 5.597, "c": 3.979}, "sites": [["Hf", "1a", 0, 0, 0], ["Rh", "1c", 0.5, 0.5, 0], ["Pt", "2f", 0, 0.5, 0], ["Pt", "4k", 0.2519, 0.2519, 0.5]], "relaxed_in": "r²SCAN", "starting_structure": "a calculated one from the Alexandria database"}, "ground_state": {"method": "r²SCAN", "program": "our DFT code", "energy_above_hull_meV_per_atom": 59, "magnetic_order": "ferromagnetic"}, "notes_on_the_results": {"notes": ["Within 1.5 eV of the Fermi level the density of states, per eV and atom and averaged over about 0.1 eV, is highest (1.31) at −0.45 eV. Within 1.5 eV of the Fermi level it is lowest (0.17) at +1.30 eV."]}, "run_times": {"this_property": ["Our DFT code, r²SCAN single point with density of states (8 atoms, 441 k-points, 2,448-point k-mesh for the density of states, spin-polarised): 43 s on 16 vCPUs (Intel Xeon)."]}}